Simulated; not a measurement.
{"formula": "FeNi6Zn2", "space_group": "P-62m", "property": "optical response and colour of a metal", "method": {"name": "r²SCAN", "program": "dft", "known_error": "In our tests on 21 metals, its reflectance near 633 nm missed the measured one by 4 percentage points in the median, but by 19 to 28 in copper, TiN and AuAl₂, and in an earlier test by 38 in VN."}, "notes": ["The spectrum is that of independent particles, without local fields or spin–orbit coupling. The free electrons' damping isn't calculated, but taken as 0.1 eV. The transitions between bands are smeared by 0.1 eV, and their lifetimes, which would smooth peaks and dips, are left out.", "A reflectance is a flat surface's at normal incidence, and the colour is that of its mirror reflection in daylight. They and ε are means over polarisations. The film is free-standing and has that mean ε, and the sunlight is AM1.5G. The sphere is far smaller than the wavelength, and a value for a range is a mean over photon energy.", "These are the figures of the magnetic order that is given, and can change much with that order. The plasma energy and colour can be far off if the moments are false.", "The lowest plasmon is taken as the first energy at which ε₁ rises through zero with an ε₂ under 2, or under 5 if that zero is sharp. The strongest peak of energy loss can lie far higher. Over 8 eV ε₁ often grazes zero, so the plasmon can be many eV wide, and another zero could have counted. Its energy hasn't been tested against measurement.", "The remaining notes are on the crystal's structure and ground state.", "r²SCAN puts the magnetic metals Cr, Fe and Co too low in energy beside many of their compounds, so one that has been made can seem unstable, most of all where that element is among its competing phases.", "r²SCAN can give a metal moments that are too large, or that the real one lacks, and can choose the wrong order."], "values": {"unscreened_plasma_energy_of_free_electrons_eV": 5.32, "least_unscreened_plasma_energy_over_polarisations_eV": 4.62, "polarisation_of_plasmon_and_onset": "along c", "lowest_plasmon_eV": 12.79, "interband_onset_eV": null, "reflectance_percent": {"450 nm": 60, "550 nm": 61, "633 nm": 62, "650 nm": 62}, "permittivity_at_633_nm": {"ε1": -7.7, "ε2": 23}, "interband_ε2": {"0.5 eV": 63, "0.75 eV": 48, "1 eV": 43, "1.25 eV": 34, "1.5 eV": 27, "2 eV": 22, "3 eV": 11, "5 eV": 7.1}, "plasmonic_quality_−ε1/ε2_at_633_nm": 0.33, "colour_CIELAB": {"L*": 83, "a*": 0, "b*": 2, "C*": 2}, "sunlight_absorbed_by_an_opaque_piece_percent": 33, "daylight_through_a_10_nm_film_percent": 21, "width_of_hyperbolic_range_eV": 0.0, "absorption_of_a_small_sphere_in_water_um2_per_um3": {"400 to 700 nm": 16, "700 to 1350 nm": 4.3}, "mean_interband_ε2_from_800_to_2500_nm": 41}, "structure": {"cell": {"a": 6.831, "c": 2.495}, "sites": [["Fe", "1a", 0, 0, 0], ["Ni", "3f", 0.3555, 0, 0], ["Ni", "3g", 0.7003, 0, 0.5], ["Zn", "2d", "1/3", "2/3", 0.5]], "relaxed_in": "r²SCAN", "starting_structure": "a calculated one from the Alexandria database"}, "ground_state": {"method": "r²SCAN", "program": "dft", "energy_above_hull_meV_per_atom": 121, "magnetic_order": "ferromagnetic"}, "notes_on_the_results": {"notes": ["The free electrons' plasma energy is 5.32 eV (4.6 across c and 6.5 along c). The plasmon is given for light polarised along c, where the crystal conducts best. That polarisation's ε₁ first rises through zero at 4.14 eV, but with an ε₂ of 7.4 that is too damped to count as a plasmon. The lowest zero that is sharp, or has little loss, is the plasmon at 12.79 eV.", "For light polarised along c, the ε₂ of the transitions between bands is already over 1 at 0.3 eV, the lowest energy that is looked at, so no onset is given. A clear window, in which it stays under 1 just above the plasmon, is looked for only where the plasmon lies under 5 eV.", "At 633 nm, depending on the polarisation, it reflects 65% across c and 57% along c, a contrast of 8 points.", "The absorption of a small sphere of it in water has no strong, clear peak between 0.5 and 5 eV, but rises to 72 μm² per μm³ by 5 eV. The sphere's plasmon needs ε₁ near −3.5 and a small ε₂.", "From 4.14 eV to 4.41 eV, ε₁ is negative for one polarisation and positive for another. But to count as hyperbolic it has to be larger in size than ε₂ in both, and no such range is 0.05 eV wide. Within that stretch it comes nearest at 4.30 eV, where ε is −0.68 + 8.3i across c and 0.68 + 8.2i along c."]}, "run_times": {"this_property": ["r²SCAN single point with independent-particle optics (9 atoms, 1,280 k-points, 149 bands, k·p interpolation between the k-points, spin-polarised): 6.4 min on 4 vCPUs (AMD EPYC)."]}}